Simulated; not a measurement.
{"formula": "AgZn2AlSe4", "space_group": "I-42m", "property": "point defect", "of": {"defect": "Zn vacancy"}, "method": {"name": "HSE06 supercell at one k-point, with the atoms held where r²SCAN left them after a search in PBEsol, and corrected for its size", "program": "VASP 6.6.1, with our DFT code for the band gap and the permittivities, and pydefect 0.10.1 for the correction", "known_error": "This sort of defect wasn't checked systematically, but donors' levels deeper than 0.1 eV were 0.3 eV from measured ones on average, and anion vacancies' 0.5 eV; it binds localised holes less deeply than our study in r²SCAN, by up to 2 eV in the widest gaps."}, "notes": ["Charges from +4 to −2 were calculated, in a supercell of 48 atoms whose images lie 10.8 Å apart. There, at one mean-value k-point, away from Γ, VASP relaxed 30 defect structures with PBEsol, and then, with r²SCAN, the best at each charge that the defect held. A relaxation stops, often at its first step in the second functional, once it is predicted to gain under 4 meV more in the first or 8 meV in the second, and that gain is counted. One that runs out of steps may have up to 50 meV left. The size correction (after Kumagai and Oba) uses a static permittivity of 9.0 to 9.3 by axis.", "The remaining notes are on the crystal's structure and ground state.", "r²SCAN puts Cu's and Ag's filled d levels too high, so such a compound's gap is typically 0.6 to 1.1 eV too narrow, and can close."], "caution": "Some of these results are doubtful; see the notes after them.", "structure": {"cell": {"a": 5.813, "c": 11.202}, "sites": [["Ag", "2a", 0, 0, 0], ["Zn", "4d", 0, 0.5, 0.25], ["Al", "2b", 0, 0, 0.5], ["Se", "8i", 0.2328, 0.2328, 0.3714]], "relaxed_in": "r²SCAN", "starting_structure": "a calculated one, made by putting other elements into a structure from the Materials Project or the Crystallography Open Database and relaxing it with the learned potential PET-OMat"}, "values": {"host_band_gap_eV": 2.21, "stable_charges": [2, 0, -1, -2], "further_charges_may_be_stable": true, "transition_levels": [{"charges": "+2/0", "above_valence_band_eV": 0.2, "below_conduction_band_eV": 2.01}, {"charges": "0/-1", "above_valence_band_eV": null, "below_conduction_band_eV": null}, {"charges": "-1/-2", "above_valence_band_eV": 0.81, "below_conduction_band_eV": 1.4}]}, "ground_state": {"method": "r²SCAN", "program": "our DFT code", "energy_above_hull_meV_per_atom": 10, "magnetic_order": "none"}, "notes_on_the_results": {"notes": ["VASP then ran HSE06 on seven of the defect's structures and on the perfect cell, with the atoms held. Those are the states that were stable in r²SCAN or might become so, and the hybrid hasn't tested any other charge. The valence-band top is the perfect cell's highest level, moved by r²SCAN's step from its k-point to the true top, and the gap of 2.2 eV is HSE06's by our DFT code.", "A hybrid can put a charge's structures and spins in another order than r²SCAN does, and tends to favour bonds between anions. So any other one that r²SCAN had relaxed was to be repeated too, if by r²SCAN's differences of energy it would come within 0.2 eV of being stable in HSE06, within 0.5 eV at a charge that HSE06 hadn't yet run, or within 0.8 eV where it has more such bonds than r²SCAN's choice. That added three runs, at a charge of +2, +1 and 0. For the charge of +1, a state with one more such bond and one unpaired electron lies 0.14 eV below the first one that HSE06 ran, and takes its place. r²SCAN had put it about as low as its own choice. For the charge of 0, a state with one more such bond and no unpaired electron lies 0.05 eV below the first one that HSE06 ran, and takes its place. r²SCAN had put it 0.15 eV above its own choice.", "As the Fermi level rises through the gap, the defect's charge goes from +2 to 0, then −1, then −2. (+2/0) lies 0.20 eV above the valence-band top and 2.01 eV below the conduction-band bottom. It takes more than one electron at once, but a charge between may be stable, so a negative U isn't shown. (−1/−2) lies 0.81 eV above the valence-band top and 1.40 eV below the conduction-band bottom.", "At a charge of −2, its 4 nearest Se (at first 2.47 Å away) move about 0.1 Å inwards. At a charge of −1, with one unpaired electron and 49% of the atoms' spin on two Se, its 4 nearest Se (at first 2.47 Å away) move by up to 0.1 Å outwards and 0.1 Å inwards. At a charge of 0, its 4 nearest Se (at first 2.47 Å away) move by up to 0.6 Å inwards, and two Se have formed a bond of 2.43 Å. At a charge of +2, one Se atom nearby moves 2.0 Å, into the empty site, and then has 2 Se at 2.38 to 2.44 Å and 1 Ag at 2.67 Å.", "With self-interaction taken out, the study in r²SCAN traps a hole 1.06 eV from the valence-band top, at a charge of −1. Methods can differ by half an eV or more on such a carrier, even on one structure.", "At a charge of 0 at least one starting structure didn't settle, or rearranged the whole cell, and is left out. At a charge of 0 or above, the vacancy's holes can bond the anions around it in many ways. So further starting structures brought those anions together, or moved one towards the empty site. The most promising new structures, if any, were also relaxed in r²SCAN, and count where it finds them clearly lower. A still lower one isn't ruled out. That near the valence-band top, and at so high a charge, (+2/0) may not lie in the gap at all, given the error of the correction for the cell's size.", "At a charge of +2 it has in effect become Se on Zn's site beside a vacancy of Se. No barrier to that change was calculated, so a plain vacancy may persist, with other levels. Only the nearest neighbours are listed, so longer bonds may be left out.", "The study in r²SCAN has these doubts, which the hybrid hasn't tested. With the Fermi level at the valence-band top, Al on Zn's site and a distant vacancy of Al together cost 0.7 eV less, so there this vacancy may turn into such a pair. With the Fermi level at the conduction-band bottom, Ag on Zn's site and a distant vacancy of Ag together may cost less, so there this vacancy may turn into such a pair.", "Separate calculations, on this crystal or similar ones, suggest that, at a charge of +2, +1 or 0, the vacancy may have a lower structure than this search found. So the values that this is estimated to change most aren't given, and others may be off by some tenths of an eV. The other values and notes are for the structures that were found, which may persist behind a barrier that wasn't calculated."]}, "run_times": {"this_property": ["Our DFT code, r²SCAN single point (8 atoms, 75 k-points): 8 s on 4 vCPUs (Intel Xeon Platinum 8488C).", "Our DFT code, HSE06 single point with band energies (8 atoms, 75 k-points, bands at 3 k-points): 44 s on 16 vCPUs (Intel Xeon).", "Our DFT code, r²SCAN single point with band energies (8 atoms, 5×5×5 k-mesh, bands at 4 k-points): 10 s on 4 vCPUs (Intel Xeon).", "Our DFT code, r²SCAN DFPT Γ-point phonons, permittivity and Born charges with their ground state (8 atoms, 75 k-points, 7×7×7 k-mesh for the density and further k-points of its own for the field's response): 45 s on 16 vCPUs (AMD EPYC).", "pydefect, finite-size charge corrections, 49 runs: 2 to 4 s each on 4 vCPUs (AMD EPYC), summing to 1.7 min.", "Its runs, timed or not, include those on the perfect crystal, and the semilocal search for the defect's structures."]}}